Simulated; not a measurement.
{"formula": "Cs3Ca2F7", "space_group": "I4/mmm", "property": "relaxed structure and formation energy", "method": {"name": "r²SCAN", "program": "dft", "known_error": "On oxides and halides in our tests, it missed measured formation enthalpies by 0.07 eV per atom and volumes by 1% on average. Its competing phases and elements may have used any of our builds. Put on one zero, their energies agreed within 0.13 meV per atom in nine of ten, but about one magnetic run in fifty ended in another state."}, "notes": ["A learned potential took the relaxation's first steps, and DFT finished it. No distortion of lower symmetry was looked for, except any that an order of spins or orbitals brings, so the crystal may be unstable against one.", "The hull is built from a list of measured and predicted phases of these elements, in the same method. Most of those were relaxed by a learned potential and then loosely by DFT, which in a few left the potential's cell as it was.", "A label such as Cs1 counts that element's sites, in the structure's order.", "The formation energy is relative to bcc Cs, fcc Ca and F₂ molecules.", "Our list of phases has no other structure of this formula, so none was compared.", "The gap of a halide in r²SCAN is typically 25 to 35% too narrow, by our tests."], "values": {"formation_energy_eV_per_atom": -3.596, "energy_above_hull_meV_per_atom": 0, "cohesive_energy_eV_per_atom": 4.63, "band_gap_eV": 7.2, "gap_is_direct": false, "least_direct_gap_eV": 7.3, "density_g_per_cm3": 4.19, "volume_Å3_per_atom": 20.19, "magnetic_order": "none", "dimensions_of_bonding": 3, "is_polar": false, "nearest_neighbours_Å": {"Ca–F": 2.24, "Cs–F": 2.97}, "neighbours": {"Cs1": "12 F (4 at 3.18 and 8 at 3.19 Å) [CsF₁₂ cuboctahedron]", "Cs2": "9 F (1 at 2.97, 4 at 3.15 and 4 at 3.18 Å)", "Ca": "6 F (1 at 2.24, 4 at 2.25 and 1 at 2.27 Å) [CaF₆ octahedron]", "F1": "2 Ca at 2.27 Å (180° apart) and 4 Cs at 3.18 Å", "F2": "1 Ca at 2.24 Å and 5 Cs (1 at 2.97 and 4 at 3.18 Å)", "F3": "2 Ca at 2.25 Å (180° apart) and 4 Cs (2 at 3.15 and 2 at 3.19 Å)"}, "shortest_distances_of_other_pairs_Å": {"Cs–Ca": 3.87}, "lowest_mixture_of_other_formulas": [{"formula": "Cs4Ca3F10", "space_group": "I4/mmm", "share_of_atoms": 0.708, "formation_energy_eV_per_atom": -3.638, "structure_is_from": "Alexandria"}, {"formula": "Cs2CaF4", "space_group": "I4/mmm", "share_of_atoms": 0.292, "formation_energy_eV_per_atom": -3.493, "structure_is_from": "the Materials Project"}], "energy_above_that_mixture_meV_per_atom": 0}, "structure": {"cell": {"a": 4.504, "c": 23.889}, "sites": [["Cs", "2a", 0, 0, 0], ["Cs", "4e", 0, 0, 0.1871], ["Ca", "4e", 0, 0, 0.4049], ["F", "2b", 0, 0, 0.5], ["F", "4e", 0, 0, 0.3112], ["F", "8g", 0, 0.5, 0.0948]], "relaxed_in": "r²SCAN", "before_relaxation": {"source": "a calculated one, made by putting other elements into a structure from the Materials Project or the Crystallography Open Database and relaxing it with the learned potential PET-OMat", "space_group": "I4/mmm", "cell": {"a": 4.574, "c": 24.182}, "sites": [["Cs", "2a", 0, 0, 0], ["Cs", "4e", 0, 0, 0.1873], ["Ca", "4e", 0, 0, 0.4047], ["F", "2b", 0, 0, 0.5], ["F", "4e", 0, 0, 0.3109], ["F", "8g", 0, 0.5, 0.095]]}}, "notes_on_the_results": {"notes": ["Through its 6 F, Ca shares corners with 5 Ca (Ca–F–Ca 180°). That count leaves out Cs.", "The relaxed crystal is itself among the listed phases, one from OQMD.", "No moments survive from a start with parallel spins.", "The band gap is indirect, from the zone-boundary point k = (0.5, 0.5, 0) to Γ. The least direct gap lies at Γ. Here k is in the reciprocal axes of the conventional cell."]}, "run_times": {"relaxation_and_ground_state": ["The learned potential PET-MAD, first guess at the structure, which DFT may not use (12 atoms): 16 s on 4 vCPUs (AMD EPYC).", "r²SCAN single point, 2 runs (12 atoms): 5 s (144 k-points) and 7 s (49 k-points, spin-polarised) on 4 vCPUs (AMD EPYC).", "r²SCAN relaxation (12 atoms, 49 k-points, 4 steps): 10 s on 4 vCPUs (Intel Xeon Platinum 8124M).", "r²SCAN single point with band energies, 2 runs (12 atoms, 49 k-points): 8 s (bands at 17 k-points) and 13 s (bands at 49 k-points) on 4 vCPUs.", "Together these used 3.9 vCPU-minutes."]}}